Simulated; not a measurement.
{"formula": "Ti2GeSi3", "space_group": "Pmmn", "property": "a calculation that gave no result", "of": {"calculation": "a search for hops corrected by DFT", "settings": {"ion": "Si", "by": "vacancy", "directions": 1}}, "method": {"name": "a search for hops corrected by DFT, for the crystal as relaxed in r²SCAN", "program": "UPET 0.3.1, and the DFT code"}, "structure": {"origin_choice": 2, "cell": {"a": 3.553, "b": 3.582, "c": 13.816}, "sites": [["Ti", "2a", 0.25, 0.25, 0.1443], ["Ti", "2b", 0.25, 0.75, 0.3567], ["Ge", "2a", 0.25, 0.25, 0.8074], ["Si", "2a", 0.25, 0.25, 0.4999], ["Si", "2b", 0.25, 0.75, 0], ["Si", "2b", 0.25, 0.75, 0.6856]], "relaxed_in": "r²SCAN", "starting_structure": "an ordered model of a disordered alloy, made by putting other elements into a structure from the Materials Project or the Crystallography Open Database and relaxing it with the learned potential PET-OMat"}, "ground_state": {"method": "r²SCAN", "program": "dft", "energy_above_hull_meV_per_atom": 38, "magnetic_order": "none"}, "notes_on_the_results": {"notes": ["No barrier is given for Si by vacancies, since one candidate hop's saddle wasn't reached or wasn't sought, and the learned potential's rough energy halfway along it leaves open that this hop gives a lower path. The search ran in the learned potential PET-OMat, in a supercell of 96 atoms that repeats every 10.1 Å, with the crystal's lattice held. The vacancy is neutral, since the crystal is a metal. As the potential relaxes it, without DFT, the vacancy is lowest at Si3. It is 0.61 eV higher at Si1 and 0.83 eV higher at Si2. Energies are counted from the vacancy's lowest form, and the potential's values, with the same correction for the cell's size, are in brackets. Those come from structures that the potential relaxed and DFT didn't. The vacancy's hop calculated in r²SCAN is one from Si1 to Si1, of 2.52 Å along ⟨110⟩, with its saddle at 1.28 eV (1.30). The potential's own energies, on structures that it relaxed and DFT didn't, give 1.30 eV. Taken as they stand, DFT's give a path in the ab plane at 1.28 eV, which includes −0.06 eV for the cell's size, from structures that the potential relaxed and DFT didn't. That figure fails a check, so it may be far off, and doesn't count as a value. Within one search, any second potential only recalculates the energies, with no atom moved, and its figures aren't given here."]}, "run_times": {"this_calculation": ["The learned potential PET-MAD, relaxations and nudged elastic bands for a vacancy's hops (95 atoms, at least 4 paths, minima and saddles relaxed again with 287 atoms): 15 min on 16 vCPUs (Intel Xeon).", "The learned potential PET-OMat, relaxations and nudged elastic bands for a vacancy's hops (95 atoms, at least 6 paths, minima and saddles relaxed again with 287 atoms): 29 min on 16 vCPUs (AMD EPYC).", "The learned potential PET-OMat, finite-difference Hessian to precondition DFT's steps, 2 runs (95 atoms): 68 to 72 s each on 4 vCPUs (AMD EPYC).", "r²SCAN single point, 4 runs (95 atoms, 36 k-points): 65 to 97 s each on 16 vCPUs (AMD EPYC), summing to 5.2 min.", "Together these used 13 vCPU-hours."]}}